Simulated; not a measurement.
{"formula": "Li2Co(SO4)2", "space_group": "P2_1/c", "property": "lattice thermal conductivity", "of": {"temperature_K": 300}, "method": {"name": "the phonons' Boltzmann equation with three-phonon, four-phonon and isotope scattering but none by spins, and wave-like tunnelling between branches, on forces from r²SCAN+U", "program": "The DFT code, phono3py 4.13 and FourPhonon 1.3, with our own scripts for the force constants", "known_error": "In our test of r²SCAN near 300 K on 44 crystals that are bonded in three dimensions, it lay typically 13% above single crystals' measured values and 50% above polycrystals', and one in ten was off by a factor of 2. None of those was a metal or a magnet, or held hydrogen."}, "notes": ["The crystal is taken as perfectly ordered, and any mixing of its elements on one kind of site, as in a solid solution, would usually lower the conductivity, and greatly if their masses differ widely.", "The conductivity is a mean over directions, for the perfect lattice as it is at 0 K, whether or not that survives to this temperature.", "The force constants were fitted to the forces in 70 randomly displaced supercells, with Born charges found by perturbation theory with PBEsol+U, on the crystal as relaxed in that, with a U of 3.32 eV on Co.", "The forces are those of the antiferromagnetic state that was calculated, at 0 K. Heat that the spins carry is left out, and so is their scattering of phonons. That scattering would lower the lattice's part, above all where the spins are disordered. In our test at 300 K, MnF₂, MnO and MnTe, and NiO and Fe₂O₃ with a U, came out at 0.7 to 1.4 times their measured conductivities, but Cr₂O₃ at 3.4 times.", "The strongest bonds set the cubic forces' share, which says little of a loosely held atom.", "The carriers' medians are weighted by the heat that each mode carries, and that of the free path needn't be the product of the other two. These medians follow whichever modes still carry the heat, so more scattering can raise them.", "Branches are counted from the lowest at each wavevector.", "The phonons' mesh has 225 wavevectors, and a listed mode's share of the heat is that of all its equivalent wavevectors together. The modes nearest Γ also stand for the longer waves that the mesh misses, so their shares, and those of the lowest frequencies, depend on the mesh. The four-phonon rates are sampled at random, so the lifetime and share of a mode that is scattered mostly that way can be far off.", "Tunnelling between branches is in the conductivity, and is left out of the shares of the heat and of the medians.", "An element's sites are numbered in the order in which the structure lists them.", "The heat capacity and the diffusivity too are the vibrations' alone.", "Wavevectors q are in the reciprocal axes of the conventional cell.", "The remaining notes are on the crystal's structure and ground state.", "In our tests on oxides, the gap in r²SCAN with a U missed measured ones by 0.5 eV on average, and was about as often too wide as too narrow.", "r²SCAN+U can choose the wrong magnetic order, or give one to a crystal that really has none."], "caution": "Some of these results are doubtful; see the notes after them.", "structure": {"cell": {"a": 4.969, "b": 8.075, "c": 8.767, "beta": 121.43}, "sites": [["Li", "4e", 0.0057, 0.1342, 0.6008], ["Co", "2a", 0, 0, 0], ["S", "4e", 0.3377, 0.6966, 0.3022], ["O", "4e", 0.184, 0.5809, 0.1523], ["O", "4e", 0.2035, 0.6339, 0.7463], ["O", "4e", 0.2866, 0.6486, 0.4484], ["O", "4e", 0.318, 0.1997, 0.1267]], "relaxed_in": "r²SCAN+U (U = 2.3 eV on Co)", "starting_structure": "a calculated one from the Materials Project"}, "values": {"conductivity_W_per_m_K": 3.1, "conductivity_by_axis_W_per_m_K": {"a": 3.7, "b": 2.6, "c": 3.5}, "principal_conductivities_W_per_m_K": [2.6, 3.1, 3.8], "isotopically_pure_conductivity_W_per_m_K": 3.1, "conductivity_in_100_nm_grains_W_per_m_K": 2.6, "conductivity_by_axis_within_one_100_nm_grain_W_per_m_K": {"a": 3.0, "b": 2.1, "c": 2.8}, "frequency_below_which_heat_is_carried_in_100_nm_grains_cm-1": {"50%": 73, "90%": 176}, "percent_of_heat_by_the_lowest_three_branches_in_100_nm_grains": 67, "lattice_thermal_diffusivity_mm2_per_s": 1.3, "isochoric_heat_capacity_MJ_per_m3_K": 2.33, "heat_carriers": {"median_free_path_nm": 14, "median_speed_km_per_s": 2.9, "median_lifetime_ps": 4.4, "percent_of_heat_capacity_that_carries_half_the_heat": 1.2}, "frequency_below_which_heat_is_carried_cm-1": {"50%": 66, "90%": 161}, "percent_of_heat_by_frequency_cm-1": {"0 to 50": 33, "50 to 75": 26, "75 to 100": 16, "100 to 125": 9, "125 to 150": 4, "150 to 175": 3, "175 to 200": 3, "200 to 225": 2, "over 225": 4}, "percent_of_heat_by_branch": {"1": 28, "2": 24, "3": 21, "4": 5, "5": 4, "6": 2, "7 to 78": 16}, "modes_that_carry_the_most_heat": [{"branch": 2, "at": "q = (1/9, 0, −1/5)", "equivalent_wavevectors": 2, "frequency_cm-1": 30, "speed_km_per_s": 3.2, "lifetime_ps": 39, "percent_of_heat": 3.1}, {"branch": 3, "at": "q = (0, 0, 1/5)", "equivalent_wavevectors": 2, "frequency_cm-1": 46, "speed_km_per_s": 5.0, "lifetime_ps": 15, "percent_of_heat": 3.0}, {"branch": 1, "at": "q = (0, 1/5, 1/5)", "equivalent_wavevectors": 4, "frequency_cm-1": 33, "speed_km_per_s": 2.9, "lifetime_ps": 19, "percent_of_heat": 2.1}, {"branch": 3, "at": "q = (0, 1/5, 0)", "equivalent_wavevectors": 2, "frequency_cm-1": 42, "speed_km_per_s": 5.0, "lifetime_ps": 10, "percent_of_heat": 2.1}, {"branch": 3, "at": "q = (1/9, 0, 0)", "equivalent_wavevectors": 2, "frequency_cm-1": 52, "speed_km_per_s": 5.8, "lifetime_ps": 7.2, "percent_of_heat": 1.9}, {"branch": 1, "at": "q = (1/9, 1/5, 0)", "equivalent_wavevectors": 4, "frequency_cm-1": 35, "speed_km_per_s": 3.1, "lifetime_ps": 15, "percent_of_heat": 1.9}, {"branch": 1, "at": "q = (1/9, 0, −1/5)", "equivalent_wavevectors": 2, "frequency_cm-1": 28, "speed_km_per_s": 3.4, "lifetime_ps": 20, "percent_of_heat": 1.9}, {"branch": 3, "at": "q = (1/9, 1/5, −1/5)", "equivalent_wavevectors": 4, "frequency_cm-1": 66, "speed_km_per_s": 5.3, "lifetime_ps": 4.8, "percent_of_heat": 1.9}], "heat_capacity_weighted_anharmonic_linewidth_percent_of_frequency": 2.6, "cubic_forces_at_classical_thermal_displacements_percent_of_harmonic": 13, "four_phonon_percent_of_heat_carrying_phonons_scattering": 19, "tunnelling_percent_of_conductivity": 12}, "ground_state": {"method": "r²SCAN+U", "program": "dft", "energy_above_hull_meV_per_atom": 0, "magnetic_order": "antiferromagnetic"}, "notes_on_the_results": {"notes": ["Those differ slightly, which adds to the error of any difference between the runs, and can by itself fail a check.", "The direction of the lowest principal value lies along b.", "The conductivity would be 24% higher without four-phonon scattering, and unchanged in the relaxation-time approximation.", "Our own correction for the longest sound waves, which phono3py's mesh samples poorly, gives 14% of the conductivity.", "The grains' walls are taken to scatter every phonon. The conductivity in grains includes 0.37 W/(m K) of tunnelling, which was calculated again with the walls' scattering added to the modes' widths. The values by axis within one grain include tunnelling.", "Tunnelling isn't calculated again for the mean values without four-phonon scattering and with one isotope of each element, but is held at 0.37 W/(m K).", "By the fitted force constants, the lowest optical mode at Γ is 79 cm⁻¹, moving the atoms mostly along a, with 57% of its kinetic energy on O (30% on O3 and 23% on O4), 27% on Co and 13% on S; and the lowest mode of the waves that double the cell, at q = (0, 1/2, 0), is 55 cm⁻¹, moving the atoms mostly along a, with 49% of its kinetic energy on O (18% on O3 and 15% on O4), 23% on Co and 22% on S. A mode can be low because its atoms are heavy, so these shares needn't show which atom is held most loosely.", "A separate calculation of its harmonic spectrum, by frozen waves, found no imaginary mode at its own wavevectors."]}, "run_times": {"this_property": ["Drawing of randomly displaced supercells: 3 s on 4 vCPUs (Intel Xeon).", "r²SCAN+U single point, 72 runs (spin-polarised): from 17 s (104 atoms, 2 k-points) to 4.3 min (130 atoms, 2×2×2 k-mesh) on 16 vCPUs, summing to 61 min.", "r²SCAN+U single point, 2 runs (spin-polarised): 5.0 min (78 atoms, 6 k-points) and 6.8 min (104 atoms, 4 k-points) on 16 vCPUs (AMD EPYC).", "PBEsol+U single point, 3 runs (26 atoms, spin-polarised): from 10 s (45 k-points) to 27 s (144 k-points) on 16 vCPUs (AMD EPYC), summing to 49 s.", "PBEsol+U search for the lowest filling of the orbitals (26 atoms, 12 k-points, spin-polarised, light settings): 49 s on 4 vCPUs (AMD EPYC).", "PBEsol+U relaxation (26 atoms, 45 k-points, spin-polarised, 6 steps): 12 s on 16 vCPUs (AMD EPYC).", "PBEsol+U single point with band energies, 2 runs (26 atoms, 144 k-points, spin-polarised): 31 s (bands at 45 k-points) and 48 s (bands at 125 k-points) on 16 vCPUs (AMD EPYC).", "PBEsol+U DFPT permittivity and Born charges with their ground state (26 atoms, 45 k-points, further k-points of its own for the field's response, spin-polarised): 2.8 min on 16 vCPUs (AMD EPYC).", "phono3py and FourPhonon, phonon Boltzmann transport with three-phonon scattering and randomly sampled four-phonon processes, after a fit of force constants to given forces (26 atoms, 225 three-phonon q-points): 6.6 min on 16 vCPUs (AMD EPYC).", "Together these used 23 vCPU-hours."]}}